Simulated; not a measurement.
{"formula": "TiCrRh6", "space_group": "P4/mmm", "property": "Bader charges", "method": {"name": "r²SCAN, with Bader's analysis of the density", "program": "our DFT code", "known_error": "In our tests on over 100 crystals, our DFT code's and VASP's mean charges of an element differed by 0.01 e in the median, and by about 0.3 e at most, in perchlorates, where our DFT code's match a calculation with all the electrons."}, "notes": ["A Bader charge is not an oxidation state: in a salt it's usually smaller, and in an alloy it also counts how the atoms share the space.", "Our own script averages the atoms' charges, and gives any maximum of the density on a bond between two like atoms of a non-metal or metalloid to those atoms.", "Electrons between the atoms, as in an electride, count as an atom's unless the density has a maximum there.", "The remaining notes are on the crystal's structure and ground state.", "r²SCAN puts the magnetic metals Cr, Fe and Co too low in energy beside many of their compounds, so one that has been made can seem unstable, most of all where that element is among its competing phases.", "r²SCAN can give a metal moments that are too large, or that the real one lacks, and can choose the wrong order."], "structure": {"cell": {"a": 5.376, "c": 3.807}, "sites": [["Ti", "1a", 0, 0, 0], ["Cr", "1c", 0.5, 0.5, 0], ["Rh", "2f", 0, 0.5, 0], ["Rh", "4k", 0.2527, 0.2527, 0.5]], "relaxed_in": "r²SCAN", "starting_structure": "a calculated one from the Alexandria database"}, "values": {"mean_charges_e": {"Ti": 1.56, "Cr": 1.03, "Rh": -0.43}, "mean_basin_volumes_Å3": {"Ti": 8.8, "Cr": 9.6, "Rh": 15.3}}, "ground_state": {"method": "r²SCAN", "program": "our DFT code", "energy_above_hull_meV_per_atom": 17, "magnetic_order": "antiferromagnetic"}, "run_times": {"this_property": ["Our DFT code, r²SCAN single point with Bader charges (16 atoms, 392 k-points, spin-polarised): 51 s on 16 vCPUs (Intel Xeon)."]}}